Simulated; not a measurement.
{"material": "amorphous B₃₉N₃₉C₂₂ at 2.855 g/cm³", "family": "covalent amorphous films", "design": {"base": "B", "second": "N", "second_percent": 39, "third": "C", "third_percent": 22, "fourth": null, "fourth_percent": 0, "packing": 79}, "nominal_atomic_percent": {"B": 39.0, "C": 22.0, "N": 39.0}, "method": "One cell of this glass, which learned potentials quenched from the melt and DFT then relaxed. One cell's values scatter about the glass's. Springs hindered gas molecules from forming while it was hot, and where there is Si they also hinder any O from bonding to C or H. The density is an input. So fast a quench leaves far more dangling bonds than a real film has, and the composition may really crystallise or unmix. VASP then calculated the cells in r²SCAN+rVV10 at one k-point, without spin. A cell counts as relaxed if no force is over 0.15 eV/Å. A learned potential proposes how the ions follow a strain or a field, and directions in which it slides are pinned. That can leave one cell's modulus a fifth too high. The moduli are Voigt's averages, an upper bound. Neighbours are counted within 0.4 Å of the sum of their covalent radii but not across four-membered rings, and their means are over the atoms other than hydrogen. The mean bond length averages each kind of bond's median, and leaves out bonds to hydrogen. The formation energy is from the elements' crystals and molecules, whose runs had their own cutoff and k-meshes, with no correction. The electrons' responses are plain r²SCAN's. The spectrum is of independent electrons on a finer mesh, with the empty bands raised by HSE06's shift. The index is at 633 nm, from ε∞ in a finite field, with that spectrum's dispersion. A defect's absorption can pull a cell's index below √ε∞.", "check_against_measurements": {"summary": "Against measurements on deposited films, at their measured densities, this method's mean error, and its root-mean-square error in a change, were: Young's modulus 15% high and 31% (9 cases, and 4 with no value); index 31% high and 76% (10 cases, and 7 with no value); dielectric constant κ 4% low and 23% (13 cases, and 1 with no value). Over amorphous materials of all sorts, they were 1% high and 2% for 50 bond lengths, and 1% high and 13% for 53 coordination numbers. The index did no better than predicting no change. No formation energy or thermal conductivity was compared.", "properties": {"Young's modulus": {"bar": "missed, with an error in a change of 31%, against a bar of 22% and 143% for predicting no change", "least_change_taken_as_resolved": "37%"}, "dielectric constant κ": {"bar": "missed, with an error in a change of 23%, against a bar of 15% and 40% for predicting no change", "least_change_taken_as_resolved": "27%"}, "mean bond length": {"bar": "missed, with an error in a change of 2.7% among films, against a bar of 2% and 22% for predicting no change", "least_change_taken_as_resolved": "4%"}, "mean coordination number": {"bar": "missed, with an error in a change of 13% (15% among films), against a bar of 10% and 69% for predicting no change", "least_change_taken_as_resolved": "17%"}}, "failed": {"refractive index": "an error in a change of 76%, against a bar of 3.5% and 18% for predicting no change"}}, "atoms_in_the_cell": {"B": 39, "C": 22, "N": 39}, "density_g_per_cm3": 2.855, "youngs_modulus_gpa": 427.88, "mean_coordination": 3.46, "mean_bond_length_angstrom": 1.51, "formation_energy_ev_per_atom": -0.449, "pressure_gpa": 9.113, "refractive_index": 2.551, "bulk_modulus_gpa": 266.504, "shear_modulus_gpa": 173.595, "electronic_dielectric_constant": 5.547, "hse06_gap_between_levels_at_gamma_ev": 2.298, "failures": [], "structure_from_the_learned_potential": {"cubic_cell_side_angstrom": 8.949, "positions_angstrom": {"B": [[3.041, 5.562, 0.765], [3.886, 5.659, 5.316], [2.277, 5.6, 7.344], [0.931, 8.139, 4.1], [1.856, 7.76, 1.723], [6.211, 8.022, 8.336], [6.195, 1.279, 4.584], [7.119, 5.848, 8.103], [0.333, 0.671, 0.473], [7.337, 4.037, 1.897], [0.597, 5.821, 0.036], [0.574, 1.951, 7.382], [1.386, 5.116, 4.98], [1.74, 7.651, 8.487], [2.898, 7.772, 6.337], [4.318, 7.177, 2.253], [2.977, 7.988, 4.029], [8.811, 4.523, 6.778], [5.527, 4.689, 3.535], [5.383, 5.291, 1.126], [4.538, 2.07, 7.981], [3.366, 2.884, 1.63], [4.865, 8.485, 5.284], [6.914, 7.051, 6.041], [6.299, 8.751, 1.869], [7.871, 4.594, 4.304], [4.703, 5.246, 7.751], [0.314, 3.272, 0.621], [8.076, 1.994, 5.895], [4.633, 0.899, 0.324], [8.223, 6.633, 5.132], [1.669, 2.636, 6.019], [6.72, 3.802, 8.355], [3.229, 3.544, 7.992], [4.558, 1.116, 2.875], [6.104, 4.532, 6.017], [0.66, 4.507, 2.709], [2.179, 1.297, 8.729], [3.25, 2.5, 4.234]], "C": [[7.474, 1.111, 3.782], [3.438, 2.253, 0.188], [2.91, 4.819, 3.121], [1.965, 0.018, 6.028], [0.755, 1.913, 3.833], [7.553, 0.627, 2.511], [2.701, 4.29, 1.733], [4.622, 0.258, 6.704], [5.601, 3.012, 6.214], [4.023, 2.699, 5.705], [7.775, 7.103, 1.111], [8.686, 0.054, 8.103], [2.278, 1.232, 6.853], [8.375, 7.231, 2.517], [0.555, 8.501, 6.329], [2.913, 3.54, 6.43], [8.613, 0.746, 6.836], [3.806, 1.506, 6.69], [6.373, 7.323, 3.806], [4.052, 5.001, 3.872], [8.792, 0.952, 1.916], [5.088, 0.06, 8.019]], "N": [[3.337, 4.96, 8.327], [1.795, 8.876, 0.497], [7.664, 6.911, 3.639], [8.522, 1.683, 4.447], [0.837, 1.578, 2.553], [6.73, 7.094, 7.426], [6.052, 7.621, 5.074], [4.924, 0.659, 4.222], [3.694, 2.231, 2.854], [0.439, 7.94, 7.688], [5.64, 2.903, 7.678], [2.558, 5.021, 5.948], [8.27, 4.251, 2.998], [6.011, 4.567, 2.166], [6.799, 7.93, 0.727], [0.222, 7.73, 5.222], [0.879, 5.16, 7.757], [3.083, 7.776, 2.631], [4.3, 6.226, 1.238], [1.795, 2.457, 4.53], [0.19, 3.04, 6.476], [4.936, 5.389, 6.39], [6.509, 4.636, 4.597], [5.133, 0.7, 1.605], [8.894, 5.162, 5.302], [1.747, 6.533, 0.702], [7.362, 4.631, 7.194], [2.626, 7.054, 7.47], [6.546, 2.099, 5.672], [5.842, 5.094, 8.726], [1.205, 4.047, 1.516], [0.811, 2.089, 8.834], [1.644, 5.09, 3.611], [3.617, 7.273, 5.15], [2.038, 0.009, 4.523], [5.638, 7.622, 2.772], [0.667, 7.673, 2.733], [8.149, 6.131, 0.29], [7.771, 3.524, 0.623]]}}, "structure_relaxed_by_dft": {"cubic_cell_side_angstrom": 8.949, "positions_angstrom": {"B": [[3.072, 5.574, 0.763], [3.877, 5.667, 5.321], [2.276, 5.592, 7.351], [0.928, 8.134, 4.112], [1.877, 7.759, 1.716], [6.234, 8.011, 8.316], [6.191, 1.275, 4.601], [7.14, 5.839, 8.103], [0.352, 0.689, 0.474], [7.331, 4.018, 1.882], [0.629, 5.728, 0.116], [0.573, 1.944, 7.389], [1.379, 5.094, 4.977], [1.722, 7.633, 8.484], [2.852, 7.754, 6.331], [4.317, 7.18, 2.268], [2.979, 8.029, 4.027], [8.811, 4.515, 6.785], [5.515, 4.649, 3.525], [5.405, 5.308, 1.129], [4.505, 2.126, 7.972], [3.337, 2.868, 1.636], [4.842, 8.463, 5.279], [6.896, 7.001, 6.03], [6.31, 8.757, 1.862], [7.865, 4.581, 4.292], [4.718, 5.269, 7.749], [0.308, 3.269, 0.611], [8.069, 1.988, 5.903], [4.65, 0.924, 0.316], [8.24, 6.605, 5.137], [1.658, 2.651, 6.032], [6.713, 3.816, 8.354], [3.268, 3.551, 7.979], [4.551, 1.111, 2.874], [6.11, 4.531, 6.01], [0.652, 4.526, 2.692], [2.19, 1.282, 8.697], [3.264, 2.554, 4.234]], "C": [[7.477, 1.125, 3.784], [3.431, 2.227, 0.205], [2.898, 4.806, 3.119], [1.945, 0.018, 6.05], [0.757, 1.938, 3.839], [7.563, 0.652, 2.512], [2.695, 4.295, 1.73], [4.649, 0.267, 6.712], [5.587, 3.034, 6.215], [4.025, 2.7, 5.706], [7.781, 7.098, 1.107], [8.689, 0.068, 8.109], [2.279, 1.228, 6.886], [8.387, 7.231, 2.529], [0.528, 8.494, 6.345], [2.893, 3.556, 6.433], [8.585, 0.725, 6.83], [3.801, 1.522, 6.691], [6.372, 7.317, 3.803], [4.043, 4.98, 3.877], [8.797, 0.982, 1.919], [5.128, 0.078, 8.002]], "N": [[3.361, 4.959, 8.331], [1.788, 8.87, 0.498], [7.678, 6.893, 3.641], [8.529, 1.682, 4.456], [0.842, 1.639, 2.542], [6.767, 7.086, 7.424], [6.031, 7.581, 5.061], [4.934, 0.659, 4.222], [3.689, 2.229, 2.859], [0.416, 7.933, 7.704], [5.617, 2.918, 7.695], [2.552, 5.015, 5.949], [8.268, 4.249, 2.98], [5.99, 4.519, 2.153], [6.827, 7.943, 0.714], [0.228, 7.701, 5.231], [0.878, 5.141, 7.778], [3.084, 7.79, 2.635], [4.325, 6.244, 1.241], [1.792, 2.492, 4.543], [0.187, 3.033, 6.487], [4.942, 5.423, 6.388], [6.501, 4.609, 4.58], [5.143, 0.708, 1.596], [8.889, 5.137, 5.305], [1.77, 6.527, 0.711], [7.363, 4.624, 7.185], [2.612, 7.05, 7.467], [6.534, 2.095, 5.684], [5.863, 5.109, 8.735], [1.194, 4.094, 1.474], [0.82, 2.094, 8.832], [1.632, 5.106, 3.601], [3.61, 7.298, 5.15], [2.015, 0.022, 4.528], [5.652, 7.617, 2.761], [0.671, 7.671, 2.73], [8.158, 6.103, 0.327], [7.77, 3.503, 0.607]]}}, "run_times": ["melt and quenches on learned NEPs in LAMMPS, and an anneal on PET-MAD-S 1.6, 6 runs (100 atoms): 4,984 to 5,766 s each on 4 vCPUs (AMD EPYC).", "r²SCAN+rVV10 relaxation in VASP, 5 runs (100 atoms): 222 to 600 s each on 16 vCPUs (AMD EPYC, Intel Xeon).", "r²SCAN response to a field in VASP, with no result: 2,303 s on 16 vCPUs (AMD EPYC).", "r²SCAN+rVV10 elastic constants in VASP, 5 runs (100 atoms): 463 to 760 s each on 16 vCPUs (AMD EPYC, Intel Xeon).", "HSE06 levels in VASP, 3 runs (100 atoms): 55 to 94 s each on 16 vCPUs (AMD EPYC).", "r²SCAN optical spectrum in VASP, 3 runs (100 atoms): 205 to 324 s each on 16 vCPUs (AMD EPYC).", "r²SCAN response to a field in VASP, 2 runs (100 atoms): 576 to 656 s each on 16 vCPUs (AMD EPYC).", "r²SCAN+rVV10 force constants in VASP, with no result: 328 s on 16 vCPUs (AMD EPYC).", "r²SCAN+rVV10 force constants in VASP (100 atoms): 476 s on 16 vCPUs (AMD EPYC)."]}